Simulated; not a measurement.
{"formula": "BaAl2Sn2", "space_group": "P4/nmm", "property": "orbital make-up of the electronic states", "method": {"name": "r²SCAN, with Löwdin's projections of the states", "program": "our DFT code", "known_error": "In our tests on 61 crystals, our DFT code and VASP agreed within 0.05 eV on a centre and 1 point on a share nine times in ten, but another choice of orbitals often changes a share by 10 to 60% of itself, and typically moves a centre by 0.1 eV, or by 0.3 for an early metal's d and 0.7 for a metal's p."}, "notes": ["Our DFT code projects the states on free atoms' orbitals, made orthogonal by Löwdin's method, and our own script averages over energy, so counts and shares are approximate.", "A shell's centre is the mean energy of the middle 80% of its filled states, over all its element's atoms, and its marks are the means around their 10% and 90% points. Its count includes its share of the bonds, so a formally empty shell has one too.", "Energies are from the Fermi level, and states are counted down to −17 eV. A shell may have gaps between its marks, so its centre is a mean and needn't be a level. Weight in a distant band can pull a mark far out, and the centre too.", "Densities of states are of both spins, and are converged to about 5%, except beside narrow peaks and in dips. Those at the Fermi level are averaged over about 0.1 eV, so beside a steep edge they take in its tail.", "The rest of the states lies in shells that aren't named, such as most elements' outer s, or in no orbital, as between the atoms. Most metals' empty p shells aren't projected on, so their neighbours' counts and shares take in part of that weight.", "The empty d shell of Ba is projected on for the shares, and not for the counts.", "The d shell of Ba is wide enough to take in part of the neighbours' states, so its weight at the Fermi level can be too high.", "These states are calculated without spin–orbit coupling, which would split Ba 5p and Sn 5p."], "caution": "The crystal's structure or ground state is in some doubt; see the notes after the results.", "values": {"filled_shells": {"Ba 5p": {"electrons_per_atom": 6.0, "centre_eV": -14.44, "lower_mark_eV": -14.5, "upper_mark_eV": -14.0}, "Al 3p": {"electrons_per_atom": 2.2, "centre_eV": -3.76, "lower_mark_eV": -8.9, "upper_mark_eV": -0.9}, "Sn 5s": {"electrons_per_atom": 1.4, "centre_eV": -7.72, "lower_mark_eV": -9.7, "upper_mark_eV": -2.9}, "Sn 5p": {"electrons_per_atom": 3.0, "centre_eV": -3.13, "lower_mark_eV": -6.6, "upper_mark_eV": -1.0}}, "states_at_the_fermi_level_per_eV_per_atom": 0.34, "mean_states_per_eV_per_atom_in_ranges_from_the_fermi_level": {"−1.5 to 0 eV": 0.32, "−0.3 to 0 eV": 0.33, "0 to 0.3 eV": 0.36, "0 to 1.5 eV": 0.54}, "shares_at_the_fermi_level_percent": {"Al 3p": 35, "Sn 5p": 24, "Ba 5d": 19, "Sn 5s": 5, "the rest": 17}, "states_at_the_fermi_level_per_eV_per_atom_of_its_element": {"Ba 5d": 0.32, "Al 3p": 0.3, "Sn 5s": 0.046, "Sn 5p": 0.2}}, "structure": {"origin_choice": 2, "cell": {"a": 5.107, "c": 10.586}, "sites": [["Ba", "2c", 0.25, 0.25, 0.2501], ["Al", "2a", 0.75, 0.25, 0], ["Al", "2c", 0.25, 0.25, 0.6173], ["Sn", "2b", 0.75, 0.25, 0.5], ["Sn", "2c", 0.25, 0.25, 0.8782]], "relaxed_in": "r²SCAN", "starting_structure": "a calculated one from the Alexandria database"}, "ground_state": {"method": "r²SCAN", "program": "our DFT code", "energy_above_hull_meV_per_atom": 77, "magnetic_order": "none"}, "notes_on_the_results": {"notes": ["Within 1.5 eV of the Fermi level the density of states, per eV and atom and averaged over about 0.1 eV, is highest (0.74) at +1.30 eV. Within 1.5 eV of the Fermi level it is lowest (0.25) at −0.45 eV.", "The remaining notes are on the crystal's structure and ground state.", "Another structure of this formula, one built by analogy with a form of BaAl₂Ge₂, in space group Pnma, lies 43 meV per atom below the crystal."]}, "run_times": {"this_property": ["Our DFT code, r²SCAN single point with density of states, 2 runs (10 atoms, 196 k-points, 1,183-point k-mesh for the density of states): 14 to 17 s each on 16 vCPUs (AMD EPYC).", "Of these, the runs added for the analysis of the shells (methods run: r²SCAN) used 4.5 vCPU-minutes.", "Of these, the runs added for the analysis of the Fermi level (methods run: r²SCAN) used 3.7 vCPU-minutes.", "A calculation may also rest on runs that weren't added for it."]}}